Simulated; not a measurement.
{"material": "amorphous Ga₃₅Zr₂₅In₂₃Zn₁₇ oxide", "family": "amorphous oxide semiconductors", "design": {"base": "Ga", "second": "Zr", "second_percent": 25, "third": "In", "third_percent": 23, "fourth": "Zn", "fourth_percent": 17}, "nominal_atomic_percent": {"Ga": 13.78, "In": 9.06, "O": 60.63, "Zn": 6.69, "Zr": 9.84}, "method": "One cell of this glass, which learned potentials quenched from the melt and DFT then relaxed. One cell's values scatter about the glass's. Springs kept the hot anions from pairing. So fast a quench leaves more disorder than a real glass has, and the composition may really crystallise or unmix. VASP then calculated the cells in r²SCAN+rVV10 at one k-point, without spin. A cell counts as relaxed if no force is over 0.15 eV/Å. A learned potential proposes how the ions follow a strain or a field, and directions in which it slides are pinned. That can leave one cell's modulus a fifth too high. The moduli are Voigt's averages, an upper bound. Neighbours are counted within 1.32 times the cation's usual distance to its three nearest anions, and their means are over the cations. The mean bond length averages each kind of bond's median. The formation energy is from the elements' crystals and molecules, whose runs had their own cutoff and k-meshes, with no correction. The electrons' responses are plain r²SCAN's. The spectrum is of independent electrons on a finer mesh, with the empty bands raised by HSE06's shift. Tauc's line is fitted where α is 30,000 to 200,000 per cm, and no gap is given where it ends well below the cells' lowest transitions. The index is at 633 nm, from ε∞ in a finite field, with that spectrum's dispersion.", "check_against_measurements": {"summary": "Against measurements on dense films and bulk glasses of oxides and oxynitrides, this method's mean error, and its root-mean-square error in a change, were: density 1% low and 5% (45 cases); Young's modulus 18% low and 21% (29 cases); index 1% high and 3% (34 cases); dielectric constant κ 3% low and 37% (76 cases); Tauc gap 13% low and 23% (31 cases, and 1 with no value). Over amorphous materials of all sorts, they were 1% high and 2% for 50 bond lengths, and 1% high and 13% for 53 coordination numbers. No formation energy or thermal conductivity was compared.", "properties": {"density": {"bar": "met", "least_change_taken_as_resolved": "12%"}, "Young's modulus": {"bar": "missed, with an error in a change of 21% (23% among films), against a bar of 11% and 64% for predicting no change", "least_change_taken_as_resolved": "26%"}, "refractive index": {"bar": "missed, with an error in a change of 4.1% among films, against a bar of 3.5% and 19% for predicting no change", "least_change_taken_as_resolved": "7%"}, "dielectric constant κ": {"bar": "missed, with an error in a change of 37% (45% among films), against a bar of 15% and 90% for predicting no change", "least_change_taken_as_resolved": "57%"}, "mean bond length": {"bar": "missed, with an error in a change of 2.7% among films, against a bar of 2% and 22% for predicting no change", "least_change_taken_as_resolved": "4%"}, "mean coordination number": {"bar": "missed, with an error in a change of 13% (15% among films), against a bar of 10% and 69% for predicting no change", "least_change_taken_as_resolved": "17%"}}}, "atoms_in_the_cell": {"Ga": 13, "In": 9, "O": 60, "Zn": 7, "Zr": 10}, "density_g_per_cm3": 5.727, "youngs_modulus_gpa": 112.309, "mean_coordination": 5.359, "mean_bond_length_angstrom": 2.05, "formation_energy_ev_per_atom": -2.362, "static_dielectric_constant": 16.639, "refractive_index": 2.032, "bulk_modulus_gpa": 113.323, "shear_modulus_gpa": 42.069, "electronic_dielectric_constant": 3.988, "hse06_gap_between_levels_at_gamma_ev": 3.595, "failures": [], "structure_from_the_learned_potential": {"cubic_cell_side_angstrom": 10.763, "positions_angstrom": {"Ga": [[3.488, 0.767, 3.073], [6.908, 7.804, 5.432], [3.163, 0.873, 8.506], [5.145, 4.666, 9.032], [8.716, 1.598, 5.954], [8.778, 5.548, 1.091], [8.293, 9.57, 7.343], [7.367, 2.245, 0.042], [4.472, 3.604, 3.667], [1.088, 4.247, 1.828], [8.187, 8.656, 2.363], [3.826, 2.781, 0.539], [6.114, 4.357, 0.922]], "In": [[7.01, 4.073, 5.847], [4.297, 8.035, 8.605], [6.31, 6.471, 2.932], [8.799, 3.878, 8.672], [10.306, 8.954, 4.969], [4.766, 10.242, 6.277], [1.866, 5.647, 4.517], [1.789, 9.88, 0.175], [0.366, 2.247, 10.441]], "O": [[5.981, 9.022, 9.426], [10.661, 5.685, 1.212], [10.517, 1.411, 3.887], [4.014, 10.31, 4.407], [1.732, 4.243, 6.328], [6.789, 3.843, 9.671], [2.026, 3.283, 0.438], [8.217, 1.014, 1.517], [6.779, 8.561, 3.686], [0.672, 4.08, 3.765], [7.687, 2.441, 7.245], [2.849, 2.194, 4.714], [5.741, 2.487, 0.87], [9.312, 10.601, 6.036], [8.568, 4.96, 6.944], [4.869, 10.653, 1.987], [3.766, 4.952, 4.859], [0.639, 7.253, 4.343], [9.351, 8.442, 0.119], [10.642, 0.182, 0.597], [6.895, 0.617, 9.926], [8.649, 8.07, 5.922], [0.889, 9.485, 6.444], [8.225, 2.729, 4.57], [8.044, 3.88, 1.501], [3.017, 6.754, 7.399], [10.546, 2.925, 1.588], [3.669, 2.505, 2.418], [4.672, 1.465, 7.448], [2.075, 1.536, 7.043], [1.355, 7.914, 1.131], [3.909, 1.071, 10.243], [1.417, 0.705, 9.352], [8.249, 8.017, 8.368], [5.372, 2.868, 5.116], [9.384, 10.525, 8.631], [0.194, 3.861, 9.002], [2.101, 10.722, 2.147], [9.82, 9.316, 2.977], [5.328, 4.56, 7.132], [4.402, 4.682, 0.132], [2.387, 5.535, 2.335], [0.25, 6.548, 8.046], [6.769, 10.456, 6.835], [4.51, 7.419, 2.321], [5.312, 8.09, 6.315], [0.946, 8.782, 9.308], [7.164, 9.198, 0.885], [6.839, 6.152, 0.85], [10.397, 2.059, 6.647], [3.41, 3.816, 8.494], [5.588, 6.483, 9.178], [8.622, 6.837, 2.553], [2.032, 6.148, 10.027], [9.041, 2.178, 9.955], [8.93, 5.946, 9.978], [6.551, 6.041, 4.993], [3.461, 9.844, 7.886], [5.68, 4.554, 2.723], [3.675, 8.794, 10.666]], "Zn": [[0.038, 7.258, 2.498], [6.513, 1.206, 8.1], [4.623, 6.19, 6.192], [1.575, 8.082, 7.559], [4.878, 9.111, 3.145], [9.214, 6.667, 7.298], [0.257, 0.133, 2.545]], "Zr": [[5.271, 10.348, 0.105], [0.366, 0.333, 7.541], [3.776, 3.105, 6.466], [1.703, 4.951, 8.328], [8.845, 10.447, 10.621], [7.243, 7.532, 10.041], [0.958, 2.593, 5.136], [0.09, 7.13, 10.138], [9.0, 2.403, 2.687], [3.109, 6.778, 0.947]]}}, "structure_relaxed_by_dft": {"cubic_cell_side_angstrom": 10.738, "positions_angstrom": {"Ga": [[3.465, 0.79, 3.099], [6.894, 7.803, 5.43], [3.15, 0.884, 8.49], [5.128, 4.655, 9.001], [8.678, 1.579, 5.959], [8.762, 5.534, 1.081], [8.279, 9.541, 7.316], [7.348, 2.246, 0.071], [4.455, 3.609, 3.635], [1.09, 4.228, 1.83], [8.168, 8.644, 2.354], [3.807, 2.782, 0.518], [6.095, 4.366, 0.912]], "In": [[6.991, 4.062, 5.82], [4.305, 8.016, 8.569], [6.31, 6.469, 2.934], [8.769, 3.878, 8.652], [10.305, 8.939, 4.945], [4.75, 10.233, 6.27], [1.845, 5.632, 4.522], [1.791, 9.844, 0.176], [0.355, 2.242, 10.413]], "O": [[5.982, 9.015, 9.385], [10.643, 5.667, 1.192], [10.485, 1.389, 3.893], [3.962, 10.263, 4.419], [1.74, 4.218, 6.323], [6.765, 3.838, 9.658], [2.015, 3.312, 0.391], [8.184, 1.016, 1.527], [6.762, 8.556, 3.683], [0.645, 4.067, 3.774], [7.654, 2.444, 7.242], [2.834, 2.15, 4.689], [5.705, 2.498, 0.881], [9.315, 10.566, 6.021], [8.548, 4.944, 6.909], [4.87, 10.653, 2.008], [3.747, 4.931, 4.846], [0.644, 7.249, 4.322], [9.314, 8.411, 0.116], [10.614, 0.176, 0.59], [6.864, 0.622, 9.916], [8.651, 8.045, 5.888], [0.907, 9.46, 6.422], [8.212, 2.731, 4.573], [8.031, 3.861, 1.49], [3.024, 6.71, 7.39], [10.534, 2.889, 1.599], [3.612, 2.53, 2.396], [4.662, 1.45, 7.425], [2.064, 1.533, 7.01], [1.349, 7.885, 1.109], [3.9, 1.063, 10.227], [1.409, 0.71, 9.33], [8.243, 7.987, 8.336], [5.355, 2.846, 5.08], [9.362, 10.498, 8.613], [0.179, 3.853, 8.975], [2.104, 10.694, 2.136], [9.808, 9.291, 2.958], [5.31, 4.532, 7.102], [4.374, 4.722, 0.14], [2.387, 5.519, 2.347], [0.262, 6.527, 8.018], [6.768, 10.453, 6.79], [4.505, 7.396, 2.323], [5.3, 8.087, 6.332], [0.94, 8.77, 9.277], [7.136, 9.185, 0.879], [6.827, 6.155, 0.843], [10.36, 2.048, 6.659], [3.412, 3.765, 8.488], [5.596, 6.468, 9.142], [8.609, 6.816, 2.553], [2.033, 6.133, 9.992], [9.012, 2.163, 9.929], [8.909, 5.917, 9.933], [6.52, 6.037, 4.997], [3.436, 9.816, 7.874], [5.695, 4.553, 2.724], [3.689, 8.751, 10.649]], "Zn": [[0.04, 7.254, 2.48], [6.493, 1.207, 8.1], [4.621, 6.179, 6.156], [1.596, 8.059, 7.538], [4.84, 9.095, 3.145], [9.208, 6.643, 7.257], [0.263, 0.146, 2.528]], "Zr": [[5.258, 10.312, 0.125], [0.367, 0.313, 7.532], [3.768, 3.087, 6.435], [1.712, 4.926, 8.324], [8.818, 10.435, 10.596], [7.233, 7.521, 10.013], [0.943, 2.573, 5.141], [0.086, 7.11, 10.102], [8.973, 2.4, 2.698], [3.125, 6.738, 0.94]]}}, "run_times": ["melt and quench on the learned potential PET-MAD-S 1.6 (with VASP's single points, to correct its pressure), 6 runs (99 to 104 atoms): 2,486 to 3,972 s each on 16 vCPUs (AMD EPYC, Intel Xeon).", "r²SCAN+rVV10 relaxation in VASP, 6 runs (99 to 104 atoms): 819 to 8,417 s each on 16 vCPUs (AMD EPYC, Intel Xeon).", "r²SCAN response to a field in VASP, 4 runs (99 to 104 atoms): 1,521 to 2,799 s each on 16 vCPUs (AMD EPYC, Intel Xeon).", "r²SCAN+rVV10 force constants in VASP, 4 runs (99 to 104 atoms): 1,453 to 2,635 s each on 16 vCPUs (Intel Xeon).", "r²SCAN+rVV10 elastic constants in VASP, 5 runs (99 to 104 atoms): 2,441 to 3,630 s each on 16 vCPUs (AMD EPYC, Intel Xeon).", "HSE06 levels in VASP, 4 runs (99 to 104 atoms): 418 to 600 s each on 16 vCPUs (AMD EPYC, Intel Xeon).", "r²SCAN optical spectrum in VASP, 4 runs (99 to 104 atoms): 1,870 to 2,222 s each on 16 vCPUs (AMD EPYC, Intel Xeon).", "r²SCAN+rVV10 elastic constants in VASP, with no result: 4,423 s on 16 vCPUs (Intel Xeon).", "r²SCAN response to a field in VASP (again, by damped steps, as the Born charges had missed their sum rule) (104 atoms): 7,471 s on 16 vCPUs (AMD EPYC)."]}